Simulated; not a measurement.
{"formula": "C16H18NPS2", "space_group": "P-1", "property": "effective masses", "method": {"name": "r²SCAN+rVV10 without spin–orbit coupling or phonons, as the bare bands' conductivity masses, averaged over each edge's carriers at 300 K", "program": "The DFT code and BoltzTraP2 26.3.1"}, "notes": ["A carrier's mass is the harmonic mean over directions.", "The distance to the next band is the least at one k-point, among the states within 0.1 eV of the edge.", "A density-of-states mass gives the effective density of states at 300 K, and can lie under the conductivity mass where a band isn't parabolic.", "Coordinates of k are in the reciprocal axes of the conventional cell.", "The remaining notes are on the crystal's structure and ground state.", "In a crystal of molecules, the gap in r²SCAN+rVV10 was typically 35 to 45% narrower than by G₀W₀ in our tests."], "structure": {"cell": {"a": 8.564, "b": 9.007, "c": 11.511, "alpha": 87.79, "beta": 78.54, "gamma": 63.53}, "sites": [["C", "2i", 0.0038, 0.2758, 0.4177], ["C", "2i", 0.0205, 0.6737, 0.4535], ["C", "2i", 0.158, 0.1041, 0.3813], ["C", "2i", 0.1816, 0.5581, 0.1397], ["C", "2i", 0.1916, 0.7083, 0.134], ["C", "2i", 0.211, 0.7114, 0.7031], ["C", "2i", 0.2637, 0.2157, 0.8947], ["C", "2i", 0.2745, 0.2118, 0.7726], ["C", "2i", 0.2984, 0.0713, 0.9554], ["C", "2i", 0.3028, 0.4239, 0.1891], ["C", "2i", 0.3237, 0.7237, 0.1782], ["C", "2i", 0.325, 0.0631, 0.7103], ["C", "2i", 0.346, 0.9225, 0.8943], ["C", "2i", 0.3617, 0.9181, 0.7711], ["C", "2i", 0.4355, 0.4396, 0.2336], ["C", "2i", 0.4445, 0.5905, 0.2289], ["H", "2i", 0.0264, 0.3663, 0.3593], ["H", "2i", 0.0408, 0.7647, 0.3948], ["H", "2i", 0.0991, 0.3323, 0.5599], ["H", "2i", 0.0783, 0.5452, 0.1065], ["H", "2i", 0.0966, 0.8125, 0.0949], ["H", "2i", 0.1346, 0.5526, 0.4286], ["H", "2i", 0.1381, 0.0111, 0.4378], ["H", "2i", 0.1694, 0.0695, 0.2892], ["H", "2i", 0.2532, 0.7207, 0.5274], ["H", "2i", 0.2284, 0.3316, 0.9422], ["H", "2i", 0.2823, 0.1035, 0.3915], ["H", "2i", 0.2428, 0.3253, 0.7259], ["H", "2i", 0.2882, 0.0751, 0.0507], ["H", "2i", 0.2927, 0.3078, 0.1935], ["H", "2i", 0.3341, 0.8395, 0.1737], ["H", "2i", 0.339, 0.0584, 0.6146], ["H", "2i", 0.3723, 0.8103, 0.9416], ["H", "2i", 0.4546, 0.3957, 0.7356], ["P", "2i", 0.4246, 0.7271, 0.6877], ["N", "2i", 0.1626, 0.7202, 0.6003], ["S", "2i", 0.1018, 0.6982, 0.836], ["S", "2i", 0.4698, 0.2748, 0.4806]], "relaxed_in": "r²SCAN+rVV10", "starting_structure": "a measured one from the Crystallography Open Database"}, "values": {"electron_mass_mₑ": 12, "electron_masses_by_direction_mₑ": {"normal to the ab plane": 7.5, "at 12° from a": 12, "at 13° from the normal to the ac plane": 30}, "electron_density_of_states_mass_mₑ": 8.1, "effective_density_of_conduction_states_at_300_K_per_cm3": 5.8e+20, "conduction_bottom_at": "zone-boundary point k = (0.5, 0, 0)", "distance_to_the_next_conduction_band_eV": 0.0, "hole_mass_mₑ": 9.9, "hole_masses_by_direction_mₑ": {"at 12° from a": 5.1, "at 15° from the normal to the ab plane": 14, "at 9° from the normal to the ac plane": 27}, "hole_density_of_states_mass_mₑ": 7.6, "effective_density_of_valence_states_at_300_K_per_cm3": 5.2e+20, "valence_top_at": "zone-boundary point k = (0.5, 0.5, 0)", "distance_to_the_next_valence_band_eV": 0.0}, "ground_state": {"method": "r²SCAN+rVV10", "program": "dft", "energy_above_hull_meV_per_atom": 148, "magnetic_order": "none"}, "notes_on_the_results": {"on_the_method": {"known_error": "We have no test on crystals of molecules or on bands as narrow as its electrons' and holes', whose masses depend strongly on the functional, and whose real carriers often hop as small polarons."}}, "run_times": {"this_property": ["r²SCAN+rVV10 single point with band energies, 6 runs (76 atoms, 18 k-points): from 11 s (bands at 2 k-points) to 91 s (bands at 320 k-points) on 16 vCPUs (AMD EPYC), summing to 4.8 min.", "BoltzTraP2, band interpolation and Boltzmann transport (76 atoms, 4 bands, 331 irreducible k-points): 4 s on 4 vCPUs (AMD EPYC).", "Together these used 78 vCPU-minutes."]}}